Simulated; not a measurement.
{"formula": "Sr2PtAg2", "space_group": "Cmcm", "property": "relaxed structure and formation energy", "method": {"name": "r²SCAN", "program": "our DFT code", "known_error": "On alloys and other crystals with few anions or none in our tests, it missed measured formation enthalpies by 0.05 eV per atom and volumes by 1.5% on average. Its competing phases and elements may have used any of our builds. Put on one zero, their energies agreed within 0.13 meV per atom in nine of ten, but about one magnetic run in fifty ended in another state."}, "notes": ["A learned potential took the relaxation's first steps, and DFT finished it. No distortion of lower symmetry was looked for, except any that an order of spins or orbitals brings, so the crystal may be unstable against one.", "The values with spin–orbit coupling rest on a further run, with no atom moved. All the others leave it out. In our tests on six compounds, our DFT code and VASP differed by 0.01 eV per atom on average in the coupling's effect on the formation energy.", "The hull is built from a list of measured and predicted phases of these elements, in the same method. Most of those were relaxed by a learned potential and then loosely by DFT, which in a few left the potential's cell as it was.", "In our tests the cohesive energies of 22 transition metals missed by 0.4 eV per atom on average, and a compound carries its elements' errors in proportion.", "The states at the Fermi level are averaged over about 0.1 eV.", "A label such as Ag1 counts that element's sites, in the structure's order.", "The formation energy is relative to fcc Sr (ferromagnetic in r²SCAN, unlike the real metal; the moments lower that metal by about 8 meV per Sr atom), fcc Pt and fcc Ag.", "Our list of phases has no other structure of this formula, so none was compared."], "values": {"formation_energy_eV_per_atom": -0.486, "energy_above_hull_meV_per_atom": 47, "cohesive_energy_eV_per_atom": 3.49, "band_gap_eV": 0.0, "states_at_fermi_level_per_eV_per_atom": 0.39, "unenhanced_sommerfeld_coefficient_mJ_per_K2_per_mol_of_atoms": 0.91, "density_g_per_cm3": 7.29, "volume_Å3_per_atom": 26.69, "magnetic_order": "none", "formation_energy_with_spin_orbit_eV_per_atom": -0.463, "band_gap_with_spin_orbit_eV": 0.0, "states_at_fermi_level_with_spin_orbit_per_eV_per_atom": 0.39, "dimensions_of_bonding": 3, "is_polar": false, "nearest_neighbours_Å": {"Pt–Ag": 2.77, "Sr–Pt": 3.11}, "neighbours": {"Sr": "3 Pt (2 at 3.11 and 1 at 3.28 Å), 7 Ag at 3.19 to 3.71 Å and 4 Sr (1 at 3.88, 1 at 3.97 and 2 at 4.06 Å)", "Pt": "3 Ag (1 at 2.77 and 2 at 2.79 Å) and 6 Sr (4 at 3.11 and 2 at 3.28 Å)", "Ag1": "2 Pt at 2.79 Å, 1 Ag at 2.80 Å and 6 Sr (4 at 3.19 and 2 at 3.30 Å)", "Ag2": "1 Pt at 2.77 Å, 1 Ag at 2.80 Å (Pt–Ag–Ag 180°) and 8 Sr (4 at 3.49 and 4 at 3.71 Å)"}, "lowest_mixture_of_other_formulas": [{"formula": "SrAg2", "space_group": "Imma", "share_of_atoms": 0.6, "formation_energy_eV_per_atom": -0.287, "structure_is_from": "the Materials Project"}, {"formula": "SrPt", "space_group": "P6_3/mmc", "share_of_atoms": 0.4, "formation_energy_eV_per_atom": -0.902, "structure_is_by_analogy": true}], "energy_above_that_mixture_meV_per_atom": 47}, "structure": {"cell": {"a": 4.414, "b": 14.557, "c": 8.308}, "sites": [["Sr", "8f", 0, 0.1332, 0.0109], ["Pt", "4c", 0, 0.6978, 0.25], ["Ag", "4c", 0, 0.3145, 0.25], ["Ag", "4c", 0, 0.5072, 0.25]], "relaxed_in": "r²SCAN", "before_relaxation": {"source": "a calculated one from the Alexandria database", "space_group": "Cmcm", "cell": {"a": 4.467, "b": 14.733, "c": 8.324}, "sites": [["Sr", "8f", 0, 0.1335, 0.0111], ["Pt", "4c", 0, 0.6976, 0.25], ["Ag", "4c", 0, 0.3139, 0.25], ["Ag", "4c", 0, 0.507, 0.25]]}}, "notes_on_the_results": {"notes": ["No lower state came from starting with parallel spins."]}, "run_times": {"relaxation_and_ground_state": ["The learned potential PET-MAD, first guess at the structure, which DFT may not use (10 atoms): 16 s on 4 vCPUs (AMD EPYC).", "Our DFT code, r²SCAN single point, 4 runs (10 atoms): from 12 s (45 k-points, spin-polarised) to 25 s (144 k-points, spin-polarised, light settings) on 4 vCPUs (AMD EPYC), summing to 70 s.", "Our DFT code, r²SCAN single point (10 atoms, 400 k-points): 12 s on 16 vCPUs (AMD EPYC).", "Our DFT code, r²SCAN relaxation (10 atoms, 144 k-points, 4 steps): 14 s on 16 vCPUs (AMD EPYC).", "Our DFT code, r²SCAN single point with band energies (10 atoms, 162 k-points, bands at 166 k-points): 16 s on 16 vCPUs (AMD EPYC).", "Our DFT code, r²SCAN single point with density of states (10 atoms, 80 k-points, 640-point k-mesh for the density of states): 13 s on 16 vCPUs (AMD EPYC).", "Our DFT code, r²SCAN+SOC single point with density of states (10 atoms, 80 k-points, 640-point k-mesh for the density of states): 35 s on 16 vCPUs (AMD EPYC).", "Together these used 30 vCPU-minutes."]}}